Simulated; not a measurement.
{"formula": "CsYBe2Cl8", "space_group": "R-3", "property": "electric field gradients and quadrupole couplings", "method": {"name": "r²SCAN+rVV10", "program": "dft", "known_error": "In our tests on 74 crystals, 83 quadrupole couplings of various elements lay typically 10% from the measured ones, and within 25% four times in five, though small ones can be far off."}, "notes": ["The gradients are for atoms at rest. Vzz is the tensor's principal value of largest size. A coupling is the size of eQVzz/h, for the isotope's tabulated quadrupole moment Q (Stone, IAEA, INDC(NDS)-0833, 2021). A site's number counts its element's sites in the structure's order.", "The remaining notes are on the crystal's structure and ground state.", "The gap of a halide in r²SCAN+rVV10 is typically 25 to 35% too narrow, by our tests."], "caution": "The crystal's structure or ground state is in some doubt; see the notes after the results.", "values": {"sites": {"Cs": {"Vzz_1e21_V_per_m2": 5.35, "asymmetry": 0.0, "isotope": "133Cs", "quadrupole_coupling_size_MHz": 0.444, "highest_NQR_line_MHz": 0.095}, "Y": {"Vzz_1e21_V_per_m2": -0.75, "asymmetry": 0.0}, "Be": {"Vzz_1e21_V_per_m2": -0.38, "asymmetry": 0.0, "isotope": "9Be", "quadrupole_coupling_size_MHz": 0.482, "highest_NQR_line_MHz": 0.241}, "Cl1": {"Vzz_1e21_V_per_m2": 9.94, "asymmetry": 0.0, "Vzz_axis": "along c (towards a neighbouring Be)", "isotope": "35Cl", "quadrupole_coupling_size_MHz": 19.6, "highest_NQR_line_MHz": 9.82}, "Cl2": {"Vzz_1e21_V_per_m2": 9.44, "asymmetry": 0.51, "Vzz_axis": "at 16° to its shortest bond (to Be)", "isotope": "35Cl", "quadrupole_coupling_size_MHz": 18.7, "highest_NQR_line_MHz": 9.73}}}, "structure": {"cell": {"a": 6.188, "c": 27.311}, "sites": [["Cs", "3a", 0, 0, 0], ["Y", "3b", 0, 0, 0.5], ["Be", "6c", 0, 0, 0.2502], ["Cl", "6c", 0, 0, 0.3209], ["Cl", "18f", -0.0051, 0.3102, 0.2231]], "relaxed_in": "r²SCAN+rVV10", "starting_structure": "a calculated one from the Alexandria database"}, "ground_state": {"method": "r²SCAN+rVV10", "program": "dft", "energy_above_hull_meV_per_atom": 28, "magnetic_order": "none"}, "notes_on_the_results": {"notes": ["By Löwdin's projections, Cl1's p orbital along the axis of Vzz holds 1.69 electrons, and the two across it 1.85 each on average; Cl2's p orbital along the axis of Vzz holds 1.68 electrons, and the two across it 1.86 each on average. These counts move charge from anions to cations, so they compare only between sites with like neighbours, and to about 0.03 electron. In our tests an imbalance of under 0.2 electron followed the gradient poorly.", "The remaining notes are on the crystal's structure and ground state.", "The crystal's relaxation moved far from the starting structure."]}, "run_times": {"this_property": ["r²SCAN+rVV10 single point with electric field gradients (12 atoms, 196 k-points): 10 s on 16 vCPUs (Intel Xeon).", "r²SCAN+rVV10 single point (12 atoms, 196 k-points): 10 s on 16 vCPUs (Intel Xeon).", "Together these used 5.3 vCPU-minutes."]}}